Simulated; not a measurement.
{"formula": "Ca2CrHfO6", "space_group": "P2_1/c", "property": "magnetocrystalline anisotropy and orbital moments", "method": {"name": "r²SCAN with spin–orbit coupling, in the projected form, by second variation, without the spins' canting", "program": "dft", "known_error": "Our tests hardly cover such a crystal, and so don't give its error. r²SCAN has no unique form for spins that can tilt. On 60 random magnets with small cells, in the DFT code but with older PAW data and coarser k-meshes, the spin–orbit part in its multicollinear form, which we trust less, differed from the projected form's by a median of 21%, and had the other sign for 6."}, "notes": ["The anisotropy field is 2K/M, the magnetic hardness is √(K/μ₀M²), and the bound on the energy product is for a coercivity as large as that field.", "With so heavy an element, second variation can be a third off a self-consistent result.", "The anisotropy is for 0 K, and includes the dipolar energy. We haven't tested the orbital moments against measurements.", "An element's sites are numbered as they come in the structure.", "The remaining notes are on the crystal's structure and ground state.", "r²SCAN+U can choose the wrong magnetic order, or give one to a crystal that really has none."], "caution": "Some of these results are doubtful; see the notes after them.", "values": {"anisotropy_constant_MJ_per_m3": 0.16, "anisotropy_energy_meV_per_magnetic_atom": 0.12, "easy_axis": "[1 0 0.84]", "hard_axis": "b", "direction_is_clear_of_the_known_error": null, "anisotropy_field_T": 2.0, "magnetic_hardness_parameter": 2.25, "bound_on_the_energy_product_kJ_per_m3": 8, "spin_magnetisation_T": 0.2, "orbital_moments_μB": {"spins along [1 0 0.84]": {"Cr": -0.045, "O3": 0.003}, "spins along [1 0 −0.11]": {"Cr": -0.032, "O3": -0.001}}}, "structure": {"cell": {"a": 5.425, "b": 5.566, "c": 9.377, "beta": 125}, "sites": [["Ca", "4e", 0.237, 0.0467, 0.7489], ["Cr", "2a", 0, 0, 0], ["Hf", "2d", 0.5, 0, 0.5], ["O", "4e", 0.1528, 0.2133, 0.4521], ["O", "4e", 0.2375, 0.6982, 0.4563], ["O", "4e", 0.3243, 0.0249, 0.2382]], "relaxed_in": "r²SCAN+U (U = 1 eV on Cr)", "starting_structure": "a calculated one from the Alexandria database"}, "ground_state": {"method": "r²SCAN+U", "program": "dft", "energy_above_hull_meV_per_atom": 42, "magnetic_order": "ferromagnetic"}, "notes_on_the_results": {"notes": ["These values may be far off, even in sign, since it is an insulator whose Cr has 2 of one spin's d orbitals, and none of the other's, over 80% full.", "Spin–orbit coupling is added to the collinear state by second variation. In r²SCAN the spin moments within atomic spheres are Cr 1.67 μB. This calculation leaves out the U, so its moments and gap differ from the ground state's. Without spin–orbit coupling, and on a rough k-mesh, the gap is about 0.5 eV.", "The easiest direction comes out as [1 0 0.84]. Spins along [1 0 −0.11] cost 0.118 meV per magnetic atom more, and along b, the hardest, 0.202. The barrier between the first two is K = 0.163 MJ/m³. In our tests on insulators semilocal functionals have missed by as much as this K, so which direction is easiest is in some doubt.", "In meV per magnetic atom, the energy along [1 0 −0.11] less that along [1 0 0.84] is made of +0.119 from spin–orbit coupling in second variation and −0.001 from the dipolar fields between the atoms (without a sample's shape). Half the change in each element's spin–orbit energy is Ca −0.002, Cr +0.102, Hf +0.015, O +0.003. That splits what two elements cause together equally between them, and would add up to the first part if second order were exact.", "Orbital moments are means over a site's atoms, projected on orthogonalised (Löwdin) atomic orbitals, in second variation, and positive where parallel to the atom's spin.", "The dipolar part is summed over the spin density of the run without spin–orbit coupling. It leaves out each atom's field on itself, taking an atom to be all the points that lie nearest to it. With touching spheres as the atoms, it would be −0.002 meV per magnetic atom, in place of −0.001.", "In its projected form, r²SCAN sees the spin density only along the direction that is being tested, so a tilt of the spins away from that direction has no exchange field. Symmetry lets the spins cant when they lie along some of these directions. The projected form leaves out the energy of that canting, which can exceed the whole anisotropy, and reverse its sign. Second variation in the multicollinear form, which includes canting but can also give an ion a false anisotropy, above all one of spin ½, would make the whole energy along [1 0 −0.11] less that along [1 0 0.84] +0.033 meV per magnetic atom, in place of +0.118.", "The finest k-mesh has 512 points, with a smearing of 0.05 eV. The directions are compared by their free energies at that smearing. The PAW data and the cutoff, of 594 eV, are the defaults of the DFT code.", "The remaining notes are on the crystal's structure and ground state.", "In our tests on oxides of tetravalent or pentavalent Cr, so narrow a gap in r²SCAN with a U was typically a quarter of HSE06's. So it may be several times too narrow, though the only one that we could set against measurement was too wide."]}, "run_times": {"this_property": ["r²SCAN single point (20 atoms, 64 k-points, spin-polarised): 51 s on 4 vCPUs (Intel Xeon).", "NumPy and SciPy, dipolar sum over the spin density: 13 s on 4 vCPUs (Intel Xeon).", "r²SCAN single point with force-theorem magnetic anisotropy, continued from the converged state, 3 runs (20 atoms, 64 k-points, spin-polarised): from 1.7 min to 6.8 min (512-point k-mesh for the non-self-consistent bands) on 4 vCPUs (Intel Xeon), summing to 14 min.", "Together these used 59 vCPU-minutes."]}}